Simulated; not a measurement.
{"formula": "Ca6Pd2Au", "space_group": "Immm", "property": "Bader charges", "method": {"name": "r²SCAN, with Bader's analysis of the density", "program": "our DFT code", "known_error": "In our tests on over 100 crystals, our DFT code's and VASP's mean charges of an element differed by 0.01 e in the median, and by about 0.3 e at most, in perchlorates, where our DFT code's match a calculation with all the electrons."}, "notes": ["Sites are numbered by element in the order of the structure's list, and are given only where an element's atoms differ by 0.05 e or more.", "A Bader charge is not an oxidation state: in a salt it's usually smaller, and in an alloy it also counts how the atoms share the space.", "Our own script averages the atoms' charges, and gives any maximum of the density on a bond between two like atoms of a non-metal or metalloid to those atoms.", "Electrons between the atoms, as in an electride, count as an atom's unless the density has a maximum there.", "The values leave out spin–orbit coupling."], "structure": {"cell": {"a": 9.564, "b": 9.963, "c": 10.737}, "sites": [["Ca", "8l", 0, 0.3121, 0.2456], ["Ca", "8m", 0.1818, 0, 0.1581], ["Ca", "8n", 0.2823, 0.327, 0], ["Pd", "4g", 0, 0.1909, 0], ["Pd", "4i", 0, 0, 0.3716], ["Au", "2b", 0, 0.5, 0.5], ["Au", "2d", 0.5, 0, 0.5]], "relaxed_in": "r²SCAN", "starting_structure": "a calculated one from the Alexandria database"}, "values": {"mean_charges_e": {"Ca": 1.12, "Pd": -2.18, "Au": -2.34}, "charges_of_unlike_sites_e": {"Ca1": 0.91, "Ca2": 1.2, "Ca3": 1.25, "Pd1": -2.15, "Pd2": -2.22, "Au1": -2.72, "Au2": -1.97}, "mean_basin_volumes_Å3": {"Ca": 19.7, "Pd": 42.2, "Au": 53.2}}, "ground_state": {"method": "r²SCAN", "program": "our DFT code", "energy_above_hull_meV_per_atom": 55, "magnetic_order": "none"}, "run_times": {"this_property": ["Our DFT code, r²SCAN single point with Bader charges (18 atoms, 192 k-points): 42 s on 16 vCPUs (Intel Xeon)."]}}